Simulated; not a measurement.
{"formula": "SrCrF6", "space_group": "C2/m", "property": "effective masses", "method": {"name": "r²SCAN+U without spin–orbit coupling or phonons, as the bare bands' conductivity masses, averaged over each edge's carriers at 300 K", "program": "The DFT code and BoltzTraP2 26.3.1"}, "notes": ["A carrier's mass is the harmonic mean over directions.", "The distance to the next band is the least at one k-point, among the states within 0.1 eV of the edge.", "A density-of-states mass is that of one band with both spins which would hold as many carriers.", "The moments are held in their order, which a real crystal may have lost at 300 K. Another order, even of nearly the same energy, can halve or double a heavy mass.", "These masses can depend strongly on the U, and with the same U two codes differed by a quarter in one of our tests. Real carriers in such a crystal may hop as small polarons, which are left out.", "Coordinates of k are in the reciprocal axes of the conventional cell.", "The remaining notes are on the crystal's structure and ground state.", "In our tests on five chlorides and bromides, the gap in r²SCAN with a U was up to 1.5 eV too narrow. We have tested no fluoride, whose gap may be several eV too narrow.", "r²SCAN+U can choose the wrong magnetic order, or give one to a crystal that really has none.", "With a U, an order of the d orbitals can distort a crystal far more than it really does."], "caution": "Some of these results are doubtful; see the notes after them.", "structure": {"cell": {"a": 6.209, "b": 7.191, "c": 4.6, "beta": 103.1}, "sites": [["Sr", "2a", 0, 0, 0], ["Cr", "2d", 0, 0.5, 0.5], ["F", "4i", 0.219, 0, 0.5764], ["F", "8j", 0.1013, 0.3251, 0.7798]], "relaxed_in": "r²SCAN+U (U = 1 eV on Cr)", "starting_structure": "a measured one from the Crystallography Open Database"}, "values": {"electron_mass_mₑ": 14, "electron_masses_by_direction_mₑ": {"at 5° from c": 6.8, "along b": 26, "at 5° from the normal to the bc plane": 36}, "electron_density_of_states_mass_mₑ": 6.7, "effective_density_of_conduction_states_at_300_K_per_cm3": 4.4e+20, "conduction_bottom_at": "zone-boundary point k = (0, 1, 0)", "distance_to_the_next_conduction_band_of_its_spin_eV": 2.54, "distance_to_the_conduction_bottom_of_the_other_spin_eV": 1.52, "hole_mass_mₑ": 5.4, "hole_masses_by_direction_mₑ": {"along b": 4.0, "at 29° from a": 4.5, "at 29° from the normal to the ab plane": 11}, "hole_density_of_states_mass_mₑ": 3.6, "effective_density_of_valence_states_at_300_K_per_cm3": 1.7e+20, "valence_top_at": "zone-boundary point k = (0, 1, 0)", "distance_to_the_next_valence_band_of_its_spin_eV": 0.21, "distance_to_the_valence_top_of_the_other_spin_eV": 1.2}, "ground_state": {"method": "r²SCAN+U", "program": "dft", "energy_above_hull_meV_per_atom": 0, "magnetic_order": "ferromagnetic", "kind_of_order_is_decided_in_this_method": false}, "notes_on_the_results": {"notes": ["The gap of these bands, 0.99 eV, is well under HSE06's, 2.99, but HSE06 can overstate the gaps of such compounds, so either may be the nearer.", "The remaining notes are on the crystal's structure and ground state.", "The crystal's relaxation began in space group R-3m with 8 atoms in the primitive cell, and didn't keep that symmetry.", "The magnetic order is undecided, since the lowest states are too close to rank with confidence.", "The gap depends on the order: in r²SCAN+U and on the same k-points, another state, with opposed spins and no net moment, has a gap that is 0.14 eV wider."], "on_the_method": {"known_error": "We have no test on magnets or on bands as narrow as its electrons' and holes', whose masses depend strongly on the functional and the U, and whose real carriers often hop as small polarons."}}, "run_times": {"this_property": ["r²SCAN+U single point with band energies, 4 runs (8 atoms, 384 k-points, spin-polarised): from 11 s (bands at 163 k-points) to 14 s (bands at 320 k-points) on 16 vCPUs (AMD EPYC), summing to 52 s.", "BoltzTraP2, band interpolation and Boltzmann transport (8 atoms, 3 bands, 295 irreducible k-points): 5 s on 4 vCPUs (AMD EPYC).", "Together these used 14 vCPU-minutes."]}}